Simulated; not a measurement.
{"formula": "PtS", "space_group": "P4_2/m", "property": "core-level shift in X-ray photoemission", "of": {"line": "S 2p", "reference": "2H-TaS₂, in space group 194"}, "method": {"name": "r²SCAN without spin–orbit coupling, with a core electron taken out of one atom in a supercell of 32 atoms, and the valence electrons relaxed (ΔSCF). Our own script subtracts the reference crystal's result", "program": "VASP 6.6.1, with our DFT code and pydefect 0.10.1 for a charged supercell's images", "known_error": "In our tests on 31 lines of mostly covalent crystals with a gap and no oxygen or halogen, it missed the measured shifts by 0.3 eV on average, usually too high, and by about 0.9 in diamond, AlN and ZnS, while in ionic oxides most shifts were about 1 eV too high."}, "notes": ["The hole leaves the supercell charged. The screening part includes a correction of +0.16 eV for its periodic images, with the electrons' permittivity of 15.6 to 16.2 that our DFT code gives in r²SCAN.", "Counted from the valence band's top, as the known error's measurements of such crystals are too, a shift tells as much of that top as of the atom's charge. Counted from the Fermi level, as most spectra are, the line would lie higher by up to that top's real distance from the conduction band. The top is r²SCAN's, whose error differs between kinds of state, so a small shift between two crystals with unlike tops may be the functional's.", "A positive shift is a higher binding energy than the reference's. The initial-state part is from the level's depth in the ground state, and the screening part is positive where the hole is screened less well than in the reference. Satellites, vibrations and surfaces are left out.", "The level's depth is from the crystal's own cell, and the screening part from two runs of the supercell with the same settings, with the hole and without. There the hole's atom is a species of its own, and the others may have softer PAW files.", "The reference was calculated at its measured structure.", "The remaining notes are on the crystal's structure and ground state.", "A real form can lie above another if it is made at high pressure or temperature. DFT can also misrank two forms, as r²SCAN puts rutile above anatase, and hcp Co above bcc."], "caution": "The crystal's structure or ground state is in some doubt; see the notes after the results.", "values": {"binding_energy_from_the_valence_band_top_eV": 162.48, "binding_energy_shift_eV": 1.67, "initial_state_part_eV": 1.61, "screening_part_eV": 0.06, "counted_from": "the valence band's top", "reference_counted_from": "the Fermi level"}, "structure": {"cell": {"a": 6.449, "c": 6.618}, "sites": [["Pt", "2c", 0, 0.5, 0], ["Pt", "2e", 0, 0, 0.25], ["Pt", "4j", 0.4709, 0.2557, 0], ["S", "8k", 0.1936, 0.3073, 0.227]], "relaxed_in": "r²SCAN", "starting_structure": "a calculated one from the Materials Project"}, "ground_state": {"method": "r²SCAN", "program": "our DFT code", "energy_above_hull_meV_per_atom": 36, "magnetic_order": "none"}, "notes_on_the_results": {"notes": ["The remaining notes are on the crystal's structure and ground state.", "The crystal lies 36 meV per atom above another structure of this formula, a measured one (COD 1011334) in space group P4_2/mmc.", "In r²SCAN, a gap as narrow as this crystal's is often half the real one, or less."]}, "run_times": {"this_property": ["Our DFT code, r²SCAN DFPT permittivity and Born charges with their ground state (16 atoms, 128 k-points, 360-point k-mesh for the field's response in a reduced basis): 10 min on 16 vCPUs (AMD EPYC).", "pydefect, image-charge correction: 2 s on 4 vCPUs (AMD EPYC).", "Its runs, timed or not, include those on its reference."]}}